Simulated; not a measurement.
{"step": "Mo(CO)3* → Mo(CO)2* + CO*", "face": "tetragonal MoSi₂(112)", "about": "Part of a network of reactions for the thermal atomic layer deposition of MoSi2 on itself. The slab was cut from the crystal at rev-vdW-DF2's lattice (a = 3.215, c = 7.867 Å), and is 8.3 Å thick, with its lowest 57% of atoms held and Si outermost. In rev-vdW-DF2 it had the lowest surface energy of 19 endings of 9 low-index faces that aren't polar, each in its smallest cell, at chemical potentials midway between those of the film's equilibria with its two neighbouring solids. In rev-vdW-DF2's tests of this slab with Cl, CO and an adatom, a finer k-mesh than the energies' moved an energy of adsorption by up to 0.02 eV (1.8%), a wider cell (where the site was the same) by 0.03 eV (2.3%), and more held layers by 0.09 eV (7.4%), where the percentages are of those energies' mean size. Its outer atoms shift off their symmetric places, in patterns that lie within 0.02 eV a cell of one another. The film is taken to be this form of the crystal, though it may grow in another, or be amorphous.", "method": "Plane-wave PAW DFT in our DFT code. rev-vdW-DF2 made the structures and vibrations, from starts that learned potentials proposed, and r²SCAN+rVV10, optB88-vdW and RPBE are single points on those structures. optB88-vdW is close kin to rev-vdW-DF2, so their agreement shows little, and RPBE has no dispersion, so it binds large fragments too weakly. A star marks what is adsorbed. Each fragment is alone in its cell on a clean face, where a film that grows is crowded and rough. Energies are electronic, with no zero-point energy unless they say so. The slab is Mo24Si60, with its lowest 48 atoms held, in a cell of 1.24 nm² by 25 Å, with a dipole correction. Its k-mesh is 2×2 shifted for structures and 3×3 for energies, which are extrapolated from a Gaussian smearing of 0.2 eV. Each energy had a search for lower electronic states. rev-vdW-DF2's also tested for a magnet, and the other methods have spin only where it found one. Wavenumbers are with the slab held still, so by the reduced mass the stretch of a bond to one of its atoms is too low, by up to about half where that atom is much the lighter. Reactants and products are each at their lowest found, and apart, from runs that aren't among those timed here. Atoms count as bonded within 1.22 times the sum of their covalent radii plus 0.1 Å, and hollows of different stacking aren't told apart.", "search": "The learned potential PET-MAD began 18 scans and 40 guesses with the bonds half made, and refined the lowest, which it also tried at 24 other places. Another learned potential climbed from 32 copies of the lowest tops. DFT tried 4 of the lowest paths, and a lower one may exist. Moves between sites and conformers are taken to be faster than the step. One calculator jumped between all these structures, which is the likely cause of any warning on its trajectory's energy.", "known_errors": ["Against 15 barriers of small molecules on Ru, Rh, Ir and NiAl, derived from measurements (three are those of functionals that match molecular beams, one of them RPBE), the mean absolute error was 0.41 eV (46% of the mean size) in rev-vdW-DF2, 0.50 (55%) in r²SCAN+rVV10, 0.35 (39%) in optB88-vdW and 0.16 (18%) in RPBE. On average rev-vdW-DF2 put the 7 from the gas 0.56 eV (77%) too low, the 5 splittings on the surface 0.29 eV (31%) too low and the 3 recombinations 0.28 eV (22%) too high. In rev-vdW-DF2, 29 differences between them of over 0.2 eV (0.87 on average) were 58% off, and 86% had the right sign. So rev-vdW-DF2 missed our pass mark (0.2 eV and 25%, with differences under 50% off and 85% right in sign). RPBE met it. Trends between faces are barely tested. No measured case had a halogen, a precursor or a large ligand, or was on Mo or a silicide.", "In all 26 whole reactions that were checked against tabulated enthalpies (of metal halides, carbonyls and RuO₄), all four methods put the way from the gaseous precursor to the film too far uphill, by a mean 1.6 to 1.9 eV a molecule (47% to 57% of the mean size). Their spread doesn't show this error, and how it's shared among the steps is unknown.", "A random 162 steps were searched again on PET-MAD alone, about three times as hard and from another seed. In rev-vdW-DF2 its top was over 0.1 eV lower (about 14% of a typical barrier) in 24, and that much higher in 11. Only 10 of the lower ones were converged saddles that lead to the products, and those were at most 0.5 eV lower.", "As a test of the program alone, VASP made r²SCAN+rVV10 single points on the same structures for 1099 steps of smaller fragments without spin. Its barriers differed from our DFT code's by a mean 0.004 eV (0.6% of their mean size), and by at most 0.03."], "outcome": "The top is a saddle that was converged on DFT's forces, with a negative curvature along its mode. DFT relaxations from its two sides gave the structures before and after it. Those could stop at 0.05 eV/Å, so either may be a shelf and no true minimum.", "top_above_the_reactants_eV": {"rev-vdW-DF2": 0.72, "r²SCAN+rVV10": 0.8, "optB88-vdW": 0.75, "RPBE": 0.84, "range": "0.12 eV, 15% of their mean size (0.08 eV without RPBE)"}, "reaction_energy_eV": {"rev-vdW-DF2": 0.52, "r²SCAN+rVV10": 0.61, "optB88-vdW": 0.5, "RPBE": 0.52, "range": "0.11 eV, 20% of their mean size (0.11 eV without RPBE)", "signs": "agree"}, "rates": {"about": "By transition-state theory, at kT/h over the highest in free energy of the top and the two sides, with no tunnelling, diffusion or count of equivalent paths. Where two fragments meet, a constant is per site, and is to be multiplied by both coverages. The adsorbate's atoms vibrate harmonically on a rigid slab, with imaginary modes and those under 50 cm⁻¹ raised to that, which understates the entropy of what is loosely bound.", "°C": [200, 300, 400], "forward": {"rev-vdW-DF2_zero_point_change_to_the_top_eV": -0.04, "rev-vdW-DF2_prefactor_over_the_top_at_300_°C_per_s": "3.3e+12", "log10_rate_constant_per_s": {"rev-vdW-DF2": [5.3, 6.6, 7.5], "r²SCAN+rVV10": [4.5, 5.9, 6.9], "optB88-vdW": [5.0, 6.3, 7.3], "RPBE": [4.0, 5.5, 6.6], "range": [1.3, 1.1, 0.9], "range_without_RPBE": [0.8, 0.7, 0.6]}}, "backward": {"rev-vdW-DF2_zero_point_change_to_the_top_eV": -0.03, "rev-vdW-DF2_prefactor_over_the_top_at_300_°C_per_s": "2.6e+12", "log10_rate_constant_per_s": {"rev-vdW-DF2": [10.6, 10.9, 11.1], "r²SCAN+rVV10": [10.7, 11.0, 11.3], "optB88-vdW": [10.1, 10.5, 10.8], "RPBE": [9.3, 9.8, 10.2], "range": [1.4, 1.2, 1.1], "range_without_RPBE": [0.6, 0.5, 0.5]}}}, "in_rev-vdW-DF2": {"apart": {"Mo(CO)3*": "Mo to 2 Mo and 5 Si", "Mo(CO)2*": "Mo to 2 Mo and 5 Si", "CO*": "C to 1 Mo"}, "along_the_path": {"before": {"eV_against_the_top_on_the_structures_mesh": -0.75, "parting_Mo1–C4_Å": 2.0, "bonded": "Mo to 2 Mo and 5 Si"}, "top": {"eV_against_the_top_on_the_structures_mesh": 0.0, "parting_Mo1–C4_Å": 2.31, "bonded": "Mo to 2 Mo and 5 Si; C to 1 Mo and 1 Si"}, "after": {"eV_against_the_top_on_the_structures_mesh": -0.38, "parting_Mo1–C4_Å": 3.35, "bonded": "Mo to 2 Mo and 5 Si; C to 1 Mo"}}, "at_the_top": {"bonds_to_the_slab_Å": {"Mo1–Si(s)": [2.55, 2.6, 2.61, 2.65, 2.65], "Mo1–Mo(s)": [3.14, 3.31], "C4–Mo(s)": [2.21], "C4–Si(s)": [2.4]}, "own_bonds_Å": {"Mo1–C2": 2.03, "C2–O3": 1.16, "Mo1–C4": 2.31, "C4–O5": 1.19, "Mo1–C6": 2.02, "C6–O7": 1.16}, "bader_charge_e": -0.41, "bader_charges_e": {"Mo1": 0.73, "C2": 0.81, "O3": -1.11, "C4": 0.56, "O5": -1.1, "C6": 0.8, "O7": -1.1}, "work_function_eV": {"clean": 4.58, "with_it": 5.15}, "d_band_centre_of_the_bonded_atoms_when_clean_eV": -0.28, "largest_move_of_a_slab_atom_Å": 0.27, "wavenumbers_cm-1": "119i 38 54 59 81 92 141 153 176 267 308 373 398 422 434 449 467 512 1729 1942 1972", "structure_Å": "Mo1 0.00 0.00 0.85; C2 1.28 0.57 2.31; O3 2.01 0.88 3.15; C4 -0.77 2.16 1.17; O5 -1.04 2.75 2.17; C6 -1.06 -0.87 2.33; O7 -1.67 -1.38 3.17; Si(s) 0.09 0.00 -1.75; Mo(s) -0.68 2.44 -1.01; Mo(s) 2.52 -0.77 -1.16; Si(s) -1.55 -1.66 -0.52; Si(s) 1.79 1.54 -0.37; Si(s) -2.31 0.72 0.04; Si(s) 0.91 -2.33 0.09"}}, "run_times": ["a search for a fragment's poses with the learned potential PET-MAD (91 atoms): 960 s on 16 vCPUs (AMD EPYC).", "a search for a step's saddles with the learned potential PET-MAD (91 atoms): 1,295 s on 16 vCPUs (AMD EPYC).", "rev-vdW-DF2 search for a saddle and its ends in our DFT code, with the learned potential PET-MAD choosing the steps, 2 runs (91 atoms): 478 to 1,381 s each on 16 vCPUs (AMD EPYC).", "rev-vdW-DF2 relaxation of a slab in our DFT code (84 atoms): 23 s on 16 vCPUs (AMD EPYC).", "rev-vdW-DF2 single point on a slab in our DFT code, with a search for lower electronic states, 3 runs (84 to 91 atoms): 16 to 281 s each on 16 vCPUs (AMD EPYC).", "r²SCAN+rVV10 single point on a slab in our DFT code, with a search for lower electronic states, 2 runs (84 to 91 atoms): 92 to 132 s each on 16 vCPUs (AMD EPYC).", "optB88-vdW single point on a slab in our DFT code, with a search for lower electronic states, 2 runs (84 to 91 atoms): 29 to 53 s each on 16 vCPUs (AMD EPYC).", "RPBE single point on a slab in our DFT code, with a search for lower electronic states, 2 runs (84 to 91 atoms): 40 to 41 s each on 16 vCPUs (AMD EPYC).", "searches for saddles and their ends with a learned potential, and not DFT (91 atoms): 18 s on one shared H100.", "rev-vdW-DF2 force constants of an adsorbate by finite differences in our DFT code, 2 runs (91 atoms): 328 to 394 s each on 16 vCPUs (AMD EPYC)."]}